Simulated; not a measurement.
{"formula": "Rb4SmTm3Se8", "space_group": "R-3m", "property": "effective masses", "method": {"name": "r²SCAN+rVV10 without spin–orbit coupling or phonons, as the bare bands' conductivity masses, averaged over each edge's carriers at 300 K", "program": "Our DFT code and BoltzTraP2 26.3.1", "known_error": "We have no test with 4f electrons in the core, and in our tests against HSE06 with spin–orbit coupling, r²SCAN's mean masses were 8% off for the electrons of 12 semiconductors and 13% off for the holes of nine, which were mostly too light."}, "notes": ["A carrier's mass is the harmonic mean over directions.", "The distance to the next band is the least at one k-point, among the states within 0.1 eV of the edge.", "Real 4f levels, which are left out, can lie within the gap, and then take the place of a band edge.", "Spin–orbit coupling splits a degenerate valence top, and can make the holes' density-of-states mass lighter.", "The calculated cell is nearly 4 copies of a smaller one. That folds the bands, so the next band can be the same one, brought from another wavevector.", "The remaining notes are on the crystal's structure and ground state.", "Sm and Tm are calculated as trivalent, with their 4f electrons held in the core, so those moments and levels are left out. Their PAW files are pslibrary's, regenerated with an added f projector that was set by agreement with VASP.", "Sm's empty 4f level may really lie below the conduction band, and narrow the gap. Tm's empty 4f level may really lie below the conduction band, and narrow the gap.", "The gap in r²SCAN+rVV10 is usually too narrow, unless a real 4f level lies inside it."], "structure": {"cell": {"a": 8.341, "c": 23.673}, "sites": [["Rb", "3a", 0, 0, 0], ["Rb", "9e", 0.5, 0, 0], ["Sm", "3b", 0, 0, 0.5], ["Tm", "9d", 0.5, 0, 0.5], ["Se", "6c", 0, 0, 0.2313], ["Se", "18h", 0.1629, 0.8371, 0.101]], "relaxed_in": "r²SCAN+rVV10", "starting_structure": "a calculated one from the Alexandria database"}, "values": {"electron_mass_mₑ": 0.53, "electron_masses_by_direction_mₑ": {"in the ab plane": 0.47, "along c": 0.7}, "electron_density_of_states_mass_mₑ": 1.2, "effective_density_of_conduction_states_at_300_K_per_cm3": 3.4e+19, "distance_to_the_next_conduction_band_eV": 0.0, "hole_mass_mₑ": 0.69, "hole_masses_by_direction_mₑ": {"in the ab plane": 0.5, "along c": 3.5}, "hole_density_of_states_mass_mₑ": 1.4, "effective_density_of_valence_states_at_300_K_per_cm3": 4.2e+19, "distance_to_the_next_valence_band_eV": 0.0}, "ground_state": {"method": "r²SCAN+rVV10", "program": "our DFT code", "energy_above_hull_meV_per_atom": 4, "magnetic_order_without_4f_moments": "none"}, "notes_on_the_results": {"notes": ["Two bands meet at the conduction bottom, to within 5 meV.", "Two bands meet at the valence top, to within 5 meV."]}, "run_times": {"this_property": ["Our DFT code, r²SCAN+rVV10 single point with band energies, 6 runs (16 atoms, 25 k-points): from 11 s (bands at 19 k-points) to 49 s (bands at 320 k-points) on 16 vCPUs, summing to 2.9 min.", "BoltzTraP2, band interpolation and Boltzmann transport (16 atoms, 6 bands, 517 irreducible k-points): 14 s on 4 vCPUs (AMD EPYC).", "Together these used 47 vCPU-minutes."]}}